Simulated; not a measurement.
{"formula": "SrGa2Sn4", "space_group": "Cmmm", "property": "optical response and colour of a metal", "method": {"name": "r²SCAN", "program": "dft", "known_error": "In our tests on 21 metals, its reflectance near 633 nm missed the measured one by 4 percentage points in the median, but by 19 to 28 in copper, TiN and AuAl₂, and in an earlier test by 38 in VN."}, "notes": ["The spectrum is that of independent particles, without local fields or spin–orbit coupling. The free electrons' damping isn't calculated, but taken as 0.1 eV. The transitions between bands are smeared by 0.1 eV, and their lifetimes, which would smooth peaks and dips, are left out.", "A reflectance is a flat surface's at normal incidence, and the colour is that of its mirror reflection in daylight. They and ε are means over polarisations. The film is free-standing and has that mean ε, and the sunlight is AM1.5G. The sphere is far smaller than the wavelength, and a value for a range is a mean over photon energy.", "Local fields would change ε most for light polarised perpendicular to its layers.", "The lowest plasmon is taken as the first energy at which ε₁ rises through zero with an ε₂ under 2, or under 5 if that zero is sharp. The strongest peak of energy loss can lie far higher. Over 8 eV ε₁ often grazes zero, so the plasmon can be many eV wide, and another zero could have counted. Its energy hasn't been tested against measurement.", "The remaining notes are on the crystal's structure and ground state.", "r²SCAN puts grey tin, the reference for Sn, about 0.1 eV per atom too far below white tin, the metal (against the real difference in Mehl et al., arXiv:2010.07168). So a metal's formation energy can be about 0.1 eV too high for each Sn atom, as our fit to measured intermetallics also finds, with a wide scatter. That changes its energy above the hull only where elemental Sn is a competing phase."], "values": {"unscreened_plasma_energy_of_free_electrons_eV": 5.21, "least_unscreened_plasma_energy_over_polarisations_eV": 2.46, "polarisation_of_plasmon_and_onset": "along a", "lowest_plasmon_eV": 12.69, "interband_onset_eV": null, "reflectance_percent": {"450 nm": 69, "550 nm": 70, "633 nm": 71, "650 nm": 71}, "permittivity_at_633_nm": {"ε1": -13, "ε2": 30}, "interband_ε2": {"0.5 eV": 52, "0.75 eV": 50, "1 eV": 41, "1.25 eV": 41, "1.5 eV": 39, "2 eV": 29, "3 eV": 14, "5 eV": 4.9}, "plasmonic_quality_−ε1/ε2_at_633_nm": 0.42, "colour_CIELAB": {"L*": 87, "a*": 0, "b*": 1, "C*": 1}, "sunlight_absorbed_by_an_opaque_piece_percent": 31, "daylight_through_a_10_nm_film_percent": 15, "width_of_hyperbolic_range_eV": 0.0, "absorption_of_a_small_sphere_in_water_um2_per_um3": {"400 to 700 nm": 10, "700 to 1350 nm": 2.8}, "mean_interband_ε2_from_800_to_2500_nm": 44}, "structure": {"cell": {"a": 4.458, "b": 19.333, "c": 4.461}, "sites": [["Sr", "2a", 0, 0, 0], ["Ga", "4j", 0, 0.4345, 0.5], ["Sn", "4i", 0, 0.3391, 0], ["Sn", "4j", 0, 0.1629, 0.5]], "relaxed_in": "r²SCAN", "starting_structure": "a calculated one from the Alexandria database"}, "ground_state": {"method": "r²SCAN", "program": "dft", "energy_above_hull_meV_per_atom": 161, "magnetic_order": "none"}, "notes_on_the_results": {"notes": ["The free electrons' plasma energy is 5.21 eV (6.3 along a, 2.5 along b and 6.0 along c). The plasmon is given for light polarised along a, where the crystal conducts best. With the transitions between bands, the lowest plasmon lies at 12.69 eV, where that polarisation's ε₁ rises through zero and ε₂, with the free electrons' part, is 0.15.", "For light polarised along a, the ε₂ of the transitions between bands is already over 1 at 0.3 eV, the lowest energy that is looked at, so no onset is given. A clear window, in which it stays under 1 just above the plasmon, is looked for only where the plasmon lies under 5 eV.", "At 633 nm, by axis, ε is −20 + 28i along a, 5.7 + 39i along b and −24 + 25i along c. Depending on the polarisation, it reflects 74% along a, 62% along b and 77% along c, a contrast of 15 points.", "The absorption of a small sphere of it in water has no strong, clear peak between 0.5 and 5 eV, but rises to 88 μm² per μm³ by 5 eV. The sphere's plasmon needs ε₁ near −3.5 and a small ε₂.", "From 0.36 eV to 2.17 eV, ε₁ is negative for one polarisation and positive for another. But to count as hyperbolic it has to be larger in size than ε₂ in both, and no such range is 0.05 eV wide. Within that stretch it comes nearest at 1.61 eV, where ε is −17 + 41i along a, 18 + 33i along b and −24 + 43i along c."]}, "run_times": {"this_property": ["r²SCAN single point with independent-particle optics (7 atoms, 320 k-points, 160-point k-mesh for the optics, 106 bands, k·p interpolation between the k-points): 2.7 min on 4 vCPUs (Intel Xeon)."]}}